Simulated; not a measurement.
{"material": "HfO2, as a (111) film at +1% biaxial strain", "series": ["Fluorite oxides, in a cell of 32 formula units, as a (111) film at +1% strain: the host changes", "HfO2, in a cell of 32 formula units, as a film at +1% strain: the film's plane changes", "HfO2, in a cell of 32 formula units, as a (111) film: the strain changes"], "method": "Plane-wave PAW DFT in our DFT code, with static nuclei, in a neutral periodic cell of 32 formula units, Hf32O64. Structures were searched with the learned potential PET-MAD, which also proposed the steps, and relaxed on r²SCAN+rVV10's forces at the k-point (¼, ¼, ¼). Values in r²SCAN, PBEsol and LDA are each relaxed again in that functional, on its own lattice, and HSE06's are single points on the r²SCAN+rVV10 structures. Energies, gaps and charges are taken on four k-points that include Γ, after a search for lower electronic states, which also tries spin in the main method, and in the others if the gap is narrow. A gap is between the last filled and the first empty level there, a defect's included. The smooth cutoff is centred at 570 eV, or 510 eV in HSE06. The film is a bulk cell with no surfaces, whose plane is held at this strain from the same composition's stress-free polar phase (positive is tensile). It can stretch and shear out of that plane. The polar phase's long axis is a, its polar and spacer layers alternate along b, and its polar axis is c. Space groups are those of the pure oxides. The starting state was tested for a plateau by relaxing its atoms further, towards 0.001 eV/Å, and then its cell if they moved, and any fall of over 0.5 meV per formula unit was kept. The reversed states and any minimum on a route weren't tested so. Coordinations are Hoppe's effective ones, with their weighted bond lengths. Uniform reversal is a climbing elastic band on which the rows of anions along c are held in step, as is the ions' net shift along a and b. The atoms are otherwise free. A barrier is its top over the starting state. That top wasn't tested for a second unstable direction, so a lower way may lie beside it. The polarisation is half the charge that a reversal moves along c, by Berry phases. Those phases, and the images' and the reversed state's energies, are at (¼, ¼, ¼). The steepest slope is the field along c at which the band's own path would run downhill throughout. Nothing is relaxed in a field, so it only estimates the intrinsic coercive field. Real films switch by nuclei and moving walls, at lower fields. The free path holds no atoms, and its barrier depends on the cell's size. It was searched with PET-MAD, on which its way between the saddles rests. The other methods have only the saddle that is highest in the main one.", "known_errors": ["The checks against measurements give mean differences, for r²SCAN+rVV10 unless another method is named. Our marks were set beforehand. A value's is in brackets, and changes between compositions or stresses have to be within 50% of their size, with 80% going the right way.", "The polarisation by the tetragonal route, against spontaneous ones inferred from Y-doped HfO2 films: 12% off on 3 values (mark 20%). This met our marks.", "That polarisation, against √3 times the remanent one of (111) HfO2 films with Ce, Y or Zr: 2.1 times as large on 5 values (mark 20%); the changes are 46% off; 2 of 2 go the right way. This missed our marks. A remanent value counts only the part of a film that is polar and switches.", "The steepest slope of a uniform reversal's energy against its polarisation, on the route where it's least, against the coercive fields along c of (111) HfO2 films with Ce, Y or Zr: 7.7 times as large on 5 values (mark 50%). This missed our marks. Films switch by nuclei and moving walls.", "Barriers have no measured values. Other dopants weren't checked, nor the effects of vacancies or strain.", "VASP's r²SCAN+rVV10 differs by 4% on 22 barriers (of 74 meV per formula unit on average).", "In undoped crystals, on 24 barriers (of 106 meV per formula unit on average), the differences from the RPA are 5% for r²SCAN+rVV10, 7% for r²SCAN, 5% for PBEsol, 9% for LDA and 12% for HSE06.", "The free path is searched twice, the second time harder, and the lower sound one is kept. ", "Our DFT code warns that the Berry phases' mesh is coarse, but 2×2×4 k-points changed 15 polarisations by 0.3% at most.", "Another quasi-random arrangement of the dopants changed 48 uniform barriers by 11% on average, and 37 meV per formula unit at most."], "starting_state": {"r²SCAN+rVV10": {"a_b_c_A": [5.256, 5.039, 5.06], "angles_deg": [90.7, 90.7, 90.6], "volume_per_cation_site_A3": 33.49, "by_element": {"Hf": {"coordination": 6.8, "bond_A": 2.138, "bader_charge_e": 2.73}, "O": {"coordination": 3.4, "bond_A": 2.137, "bader_charge_e": -1.37}}, "mean_anion_shifts_from_fluorite_A": {"tetragonal_along_a": 0.355, "polar_along_c": 0.278, "antipolar_along_c": 0.278}, "mean_stress_in_the_plane_GPa": 3.9}, "gap_eV": {"r²SCAN+rVV10": 4.94, "HSE06": 6.11}}, "uniform_reversal": {"by the tetragonal structure": {"motion": "The threefold oxygens go back through their fluorite sites, and the same layers end polar.", "barrier_meV_per_formula_unit": {"r²SCAN+rVV10": 80.7, "r²SCAN": 79.5, "PBEsol": 75.2, "LDA": 74.9, "HSE06": 78.4}, "polarisation_uC_per_cm2": {"r²SCAN+rVV10": 51.6, "r²SCAN": 49.6, "PBEsol": 52.1, "LDA": 54.6}, "steepest_slope_as_a_field_there_and_back_MV_per_cm": {"r²SCAN+rVV10": [18.9, 19.0], "r²SCAN": [18.6, 18.7], "PBEsol": [17.6, 17.7], "LDA": [18.6, 18.6]}, "reversed_state's_energy_meV_per_formula_unit": {"r²SCAN+rVV10": 0.0, "r²SCAN": 0.0, "PBEsol": 0.0, "LDA": 0.0}, "r²SCAN+rVV10": {"tetragonal_minimum": "yes", "polarisation_normal_to_the_film_uC_per_cm2": 29.7, "anions'_mean_travel_against_the_cations_A": 0.555, "effective_charge_of_an_anion_over_that_travel_e": -1.94, "images": {"charge_switched_uC_per_cm2": [0.0, 6.7, 13.3, 20.2, 27.9, 36.0, 51.4, 67.2, 75.2, 82.9, 89.9, 96.3, 103.1], "energy_meV_per_formula_unit": [0.0, 9.8, 33.0, 58.9, 76.2, 80.6, 77.6, 80.6, 76.4, 59.1, 33.2, 9.9, 0.0], "largest_force_left_eV_per_A": 0.04}}, "top": {"r²SCAN+rVV10": {"a_b_c_A": [5.209, 5.06, 5.061], "angles_deg": [90.5, 91.2, 90.9], "volume_per_cation_site_A3": 33.34, "by_element": {"Hf": {"coordination": 6.3, "bond_A": 2.129, "bader_charge_e": 2.74}, "O": {"coordination": 3.2, "bond_A": 2.129, "bader_charge_e": -1.37}}, "mean_anion_shifts_from_fluorite_A": {"tetragonal_along_a": 0.293, "polar_along_c": -0.076, "antipolar_along_c": -0.05}, "mean_stress_in_the_plane_GPa": 1.7}, "gap_eV": {"r²SCAN+rVV10": 5.25, "HSE06": 6.42}}}, "with the layers changing roles": {"motion": "The spacer layers turn polar as the polar ones turn into spacers. Halfway is the Pbcn structure, or the tetragonal one where the antipolar shift vanishes.", "barrier_meV_per_formula_unit": {"r²SCAN+rVV10": 82.4, "r²SCAN": 56.8, "PBEsol": 78.2, "HSE06": 48.4}, "HSE06_along_the_band": {"about": "The r²SCAN+rVV10 top is image 5, where the start is 0. HSE06 was run on each inner image whose r²SCAN+rVV10 energy over the start is positive and exceeds 80% of HSE06's at that top, and its highest counts as its top. Its own path wasn't relaxed.", "energy_by_image_meV_per_formula_unit": {"2": 28.9, "3": 45.6, "4": 48.4, "5": 43.3, "6": 39.2, "7": 43.2, "8": 48.4, "9": 45.3, "10": 28.5}}, "another_way": "In r²SCAN+rVV10 this band keeps an antipolar shift halfway, as the Pbcn structure does. A second band to the same state, begun by the tetragonal structure, has a barrier of 80.7 meV per formula unit.", "polarisation_uC_per_cm2": {"r²SCAN+rVV10": 51.6, "r²SCAN": 49.6, "PBEsol": 52.1, "LDA": 54.6}, "steepest_slope_as_a_field_there_and_back_MV_per_cm": {"r²SCAN+rVV10": [16.5, 16.4], "r²SCAN": [13.1, 13.2], "PBEsol": [16.2, 16.0], "LDA": [20.1, 20.1]}, "reversed_state's_energy_meV_per_formula_unit": {"r²SCAN+rVV10": 0.0, "r²SCAN": 0.0, "PBEsol": 0.0, "LDA": 0.0}, "antipolar_shift_near_halfway_A": {"r²SCAN+rVV10": 0.32, "r²SCAN": 0.33, "PBEsol": 0.32, "LDA": 0.28}, "r²SCAN+rVV10": {"polarisation_normal_to_the_film_uC_per_cm2": 29.7, "anions'_mean_travel_against_the_cations_A": 0.555, "effective_charge_of_an_anion_over_that_travel_e": -1.94, "images": {"charge_switched_uC_per_cm2": [0.0, 8.1, 17.2, 26.3, 35.1, 43.2, 51.9, 60.1, 68.2, 77.2, 86.2, 95.2, 103.1], "energy_meV_per_formula_unit": [0.0, 13.4, 43.8, 69.5, 81.1, 82.7, 82.2, 82.7, 81.0, 69.0, 43.2, 13.3, 0.0], "largest_force_left_eV_per_A": 0.03}}, "top": {"r²SCAN+rVV10": {"a_b_c_A": [5.48, 4.988, 5.156], "angles_deg": [90.2, 87.2, 88.6], "volume_per_cation_site_A3": 35.18, "by_element": {"Hf": {"coordination": 5.8, "bond_A": 2.087, "bader_charge_e": 2.74}, "O": {"coordination": 2.9, "bond_A": 2.088, "bader_charge_e": -1.37}}, "mean_anion_shifts_from_fluorite_A": {"tetragonal_along_a": 0.475, "polar_along_c": 0.05, "antipolar_along_c": 0.303}, "mean_stress_in_the_plane_GPa": -0.3}, "gap_eV": {"r²SCAN+rVV10": 5.44, "HSE06": 6.61}}}, "across the cation planes": {"motion": "The threefold oxygens go on through a plane of cations, by the Pbcm structure. That moves charge the opposite way to the other two routes.", "barrier_meV_per_formula_unit": {"r²SCAN+rVV10": 177.9, "r²SCAN": 190.9, "PBEsol": 179.5, "LDA": 178.8, "HSE06": 207.7}, "polarisation_uC_per_cm2": {"r²SCAN+rVV10": 69.5, "r²SCAN": 70.8, "PBEsol": 69.0, "LDA": 68.6}, "steepest_slope_as_a_field_there_and_back_MV_per_cm": {"r²SCAN+rVV10": [18.1, 18.0], "r²SCAN": [18.7, 18.7], "PBEsol": [18.4, 18.3], "LDA": [19.0, 19.0]}, "reversed_state's_energy_meV_per_formula_unit": {"r²SCAN+rVV10": 0.0, "r²SCAN": 0.0, "PBEsol": 0.0, "LDA": 0.0}, "r²SCAN+rVV10": {"polarisation_normal_to_the_film_uC_per_cm2": 40.1, "anions'_mean_travel_against_the_cations_A": 0.71, "effective_charge_of_an_anion_over_that_travel_e": -2.05, "images": {"charge_switched_uC_per_cm2": [0.0, 8.1, 19.8, 35.0, 51.8, 69.4, 87.2, 104.1, 119.3, 130.9, 138.9], "energy_meV_per_formula_unit": [0.0, 11.8, 50.0, 106.6, 157.3, 177.4, 156.8, 105.6, 48.9, 11.4, 0.0], "largest_force_left_eV_per_A": 0.05}}, "top": {"r²SCAN+rVV10": {"a_b_c_A": [5.297, 4.986, 4.979], "angles_deg": [92.3, 91.1, 90.7], "volume_per_cation_site_A3": 32.84, "by_element": {"Hf": {"coordination": 6.1, "bond_A": 2.118, "bader_charge_e": 2.72}, "O": {"coordination": 3.0, "bond_A": 2.105, "bader_charge_e": -1.36}}, "mean_anion_shifts_from_fluorite_A": {"tetragonal_along_a": 0.362, "polar_along_c": 0.622, "antipolar_along_c": 0.622}, "mean_stress_in_the_plane_GPa": 5.1}, "gap_eV": {"r²SCAN+rVV10": 4.84, "HSE06": 5.82}}}}, "easiest_uniform_route": {"r²SCAN+rVV10": "by the tetragonal structure or with the layers changing roles (within 2 meV)", "r²SCAN": "with the layers changing roles", "PBEsol": "by the tetragonal structure", "LDA": "by the tetragonal structure", "HSE06": "with the layers changing roles", "note": "r²SCAN+rVV10 counts the second band with the layers changing roles. The other methods have only the first bands."}, "lowest_free_path_found": {"search": "PET-MAD relaxed 14 paths, towards 3 reversed states. The one that was kept, by its r²SCAN+rVV10 top, began as the route across the cation planes, taken by single rows of oxygen. It has 6 high summits in PET-MAD, of which r²SCAN+rVV10 refined 2.", "barrier_meV_per_formula_unit": {"r²SCAN+rVV10": 60.7, "PBEsol": 59.2, "LDA": 59.1}, "PET-MAD": {"deepest_well_on_the_way_under_both_polar_states_meV_per_formula_unit": 8}, "r²SCAN+rVV10": {"barrier_eV_per_cell": 1.94, "barrier_over_the_lowest_uniform_one": 0.75, "rows_of_oxygen_at_the_top": {"under a fifth of the way": 0, "on their way": 4, "over four fifths of the way": 4}}, "top": {"r²SCAN+rVV10": {"a_b_c_A": [5.252, 5.012, 5.058], "angles_deg": [91.1, 90.8, 91.0], "volume_per_cation_site_A3": 33.27, "by_element": {"Hf": {"coordination": 6.7, "bond_A": 2.136, "bader_charge_e": 2.73}, "O": {"coordination": 3.4, "bond_A": 2.133, "bader_charge_e": -1.36}}, "mean_anion_shifts_from_fluorite_A": {"tetragonal_along_a": 0.312, "polar_along_c": 0.809, "antipolar_along_c": 0.807}, "mean_stress_in_the_plane_GPa": 4.1}, "gap_eV": {"r²SCAN+rVV10": 4.98, "HSE06": 6.12}}}, "changes": {"from": "HfO2, as a (111) film at 0% biaxial strain", "the barrier to uniform reversal by the tetragonal structure, in meV per formula unit": {"r²SCAN+rVV10": -5.5, "r²SCAN": -5.5, "PBEsol": -5.2, "LDA": -4.8, "HSE06": -2.6, "methods_agree_on_the_sign": "yes"}, "the barrier to uniform reversal with the layers changing roles, in meV per formula unit": {"r²SCAN": -11.6, "PBEsol": -9.0, "LDA": -1.0, "HSE06": -10.9, "methods_agree_on_the_sign": "too close to tell"}, "the barrier to uniform reversal across the cation planes, in meV per formula unit": {"r²SCAN+rVV10": 6.8, "r²SCAN": 6.5, "PBEsol": 6.1, "LDA": 7.1, "HSE06": 7.4, "methods_agree_on_the_sign": "yes"}, "the barrier on the lowest free path found, in meV per formula unit": {"r²SCAN+rVV10": -1.7, "PBEsol": -2.0, "LDA": -2.0, "HSE06": -0.1, "methods_agree_on_the_sign": "too close to tell"}, "the polarisation that reverses by the tetragonal structure, in μC/cm²": {"r²SCAN+rVV10": -2.3, "r²SCAN": -2.5, "PBEsol": -2.3, "LDA": -2.2, "methods_agree_on_the_sign": "yes"}, "the polarisation that reverses across the cation planes, in μC/cm²": {"r²SCAN+rVV10": 1.4, "r²SCAN": 1.5, "PBEsol": 1.3, "LDA": 1.2, "methods_agree_on_the_sign": "yes"}}, "r²SCAN+rVV10_structure_at_the_top_by_the_tetragonal_structure": {"cell_A": [[10.418, -0.018, -0.067], [-0.149, 10.119, -0.067], [-0.149, -0.018, 10.121]], "fractional_positions": {"Hf": "0.9959 0.0036 0.0258; 0.9959 0.0036 0.5258; 0.0045 0.2511 0.2747; 0.0045 0.2511 0.7747; 0.9959 0.5037 0.0258; 0.9959 0.5037 0.5258; 0.0045 0.7511 0.2748; 0.0045 0.7511 0.7748; 0.2531 0.9982 0.2708; 0.2531 0.9982 0.7708; 0.2464 0.2456 0.0221; 0.2464 0.2456 0.5221; 0.2531 0.4982 0.2708; 0.2531 0.4982 0.7708; 0.2464 0.7456 0.0221; 0.2464 0.7456 0.5221; 0.4959 0.0037 0.0256; 0.4959 0.0037 0.5256; 0.5046 0.2510 0.2747; 0.5045 0.2510 0.7747; 0.4960 0.5037 0.0256; 0.4960 0.5037 0.5256; 0.5045 0.7510 0.2746; 0.5045 0.7510 0.7746; 0.7530 0.9983 0.2708; 0.7530 0.9983 0.7708; 0.7466 0.2458 0.0220; 0.7466 0.2458 0.5220; 0.7531 0.4983 0.2709; 0.7531 0.4983 0.7709; 0.7466 0.7458 0.0220; 0.7465 0.7458 0.5221", "O": "0.1490 0.1204 0.1458; 0.0986 0.1190 0.3957; 0.1490 0.1204 0.6458; 0.0986 0.1190 0.8957; 0.0947 0.3682 0.1366; 0.1579 0.3655 0.3854; 0.0947 0.3682 0.6366; 0.1579 0.3655 0.8854; 0.1490 0.6204 0.1458; 0.0986 0.6190 0.3957; 0.1490 0.6204 0.6458; 0.0986 0.6190 0.8957; 0.0947 0.8682 0.1366; 0.1578 0.8655 0.3854; 0.0947 0.8682 0.6366; 0.1578 0.8655 0.8855; 0.3985 0.1305 0.1453; 0.3492 0.1297 0.3953; 0.3985 0.1305 0.6453; 0.3492 0.1297 0.8953; 0.3449 0.3829 0.1353; 0.4071 0.3832 0.3853; 0.3449 0.3829 0.6353; 0.4071 0.3832 0.8853; 0.3985 0.6305 0.1452; 0.3492 0.6297 0.3953; 0.3985 0.6305 0.6453; 0.3492 0.6298 0.8952; 0.3449 0.8830 0.1353; 0.4071 0.8832 0.3853; 0.3449 0.8829 0.6353; 0.4071 0.8832 0.8853; 0.6491 0.1204 0.1458; 0.5986 0.1190 0.3954; 0.6491 0.1204 0.6458; 0.5986 0.1190 0.8954; 0.5947 0.3683 0.1364; 0.6578 0.3653 0.3854; 0.5947 0.3683 0.6364; 0.6578 0.3653 0.8854; 0.6491 0.6204 0.1458; 0.5986 0.6190 0.3955; 0.6491 0.6204 0.6458; 0.5986 0.6190 0.8955; 0.5947 0.8683 0.1364; 0.6578 0.8653 0.3853; 0.5947 0.8683 0.6364; 0.6578 0.8653 0.8853; 0.8985 0.1298 0.1462; 0.8492 0.1288 0.3963; 0.8985 0.1298 0.6462; 0.8492 0.1287 0.8963; 0.8451 0.3823 0.1362; 0.9069 0.3823 0.3863; 0.8451 0.3823 0.6362; 0.9069 0.3822 0.8863; 0.8985 0.6298 0.1463; 0.8492 0.6287 0.3964; 0.8985 0.6298 0.6463; 0.8492 0.6287 0.8964; 0.8451 0.8822 0.1362; 0.9069 0.8822 0.3863; 0.8451 0.8823 0.6362; 0.9069 0.8822 0.8863"}}, "run_times": ["tighter r²SCAN+rVV10 relaxations of the phases in our DFT code, 7 runs (96 atoms): 50 to 242 s each on 8 vCPUs (AMD EPYC, Intel Xeon).", "one route's r²SCAN+rVV10 relaxations and elastic bands in our DFT code, with starts and steps from PET-MAD, 3 runs (96 atoms): 762 to 987 s each on 4 vCPUs (AMD EPYC).", "a search for paths with PET-MAD, and its r²SCAN+rVV10 saddles in our DFT code (96 atoms): 798 s on 8 vCPUs (AMD EPYC).", "a search for paths with PET-MAD, and its r²SCAN+rVV10 saddles in our DFT code (96 atoms): 1,425 s on 16 vCPUs (AMD EPYC).", "r²SCAN+rVV10 single points in our DFT code, with a search for lower electronic states and Bader charges (96 atoms): 1,387 s on 16 vCPUs (Intel Xeon 6975P-C).", "the phases, bands and saddle relaxed again in r²SCAN, in our DFT code, with steps from PET-MAD (96 atoms): 4,427 s on 8 vCPUs (Intel Xeon).", "tighter r²SCAN relaxations of the phases in our DFT code (96 atoms): 328 s on 8 vCPUs (AMD EPYC).", "r²SCAN single points in our DFT code, with a search for lower electronic states (96 atoms): 356 s on 16 vCPUs (AMD EPYC).", "the phases, bands and saddle relaxed again in PBEsol, in our DFT code, with steps from PET-MAD (96 atoms): 3,248 s on 8 vCPUs (Intel Xeon).", "tighter PBEsol relaxations of the phases in our DFT code (96 atoms): 236 s on 8 vCPUs (AMD EPYC).", "PBEsol single points in our DFT code, with a search for lower electronic states (96 atoms): 197 s on 16 vCPUs (Intel Xeon).", "the phases, bands and saddle relaxed again in LDA, in our DFT code, with steps from PET-MAD (96 atoms): 3,887 s on 8 vCPUs (Intel Xeon).", "tighter LDA relaxations of the phases in our DFT code (96 atoms): 218 s on 8 vCPUs (AMD EPYC).", "LDA single points in our DFT code, with a search for lower electronic states (96 atoms): 163 s on 16 vCPUs (Intel Xeon).", "HSE06 single points in our DFT code, with a search for lower electronic states (96 atoms): 2,949 s on 16 vCPUs (AMD EPYC).", "r²SCAN+rVV10 single points in our DFT code, with a search for lower electronic states and Berry phases (96 atoms): 1,648 s on 8 vCPUs (AMD EPYC).", "r²SCAN single points in our DFT code, with a search for lower electronic states and Berry phases (96 atoms): 1,533 s on 16 vCPUs (Intel Xeon).", "PBEsol single points in our DFT code, with a search for lower electronic states and Berry phases (96 atoms): 512 s on 16 vCPUs (AMD EPYC 9755).", "LDA single points in our DFT code, with a search for lower electronic states and Berry phases (96 atoms): 514 s on 16 vCPUs (AMD EPYC 9755).", "one route's r²SCAN+rVV10 relaxations and elastic bands in our DFT code, with starts and steps from PET-MAD (96 atoms): 1,187 s on 8 vCPUs (Intel Xeon).", "r²SCAN+rVV10 single points in our DFT code, with a search for lower electronic states (96 atoms): 139 s on 16 vCPUs (Intel Xeon).", "HSE06 single points in our DFT code, with a search for lower electronic states (96 atoms): 78 s on one H100."]}